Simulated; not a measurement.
{"formula": "Ca8N4S", "space_group": "F-43m", "property": "orbital make-up of the electronic states", "method": {"name": "r²SCAN, with Löwdin's projections of the states", "program": "our DFT code", "known_error": "In our tests on 61 crystals, our DFT code and VASP agreed within 0.05 eV on a centre and 1 point on a share nine times in ten, but another choice of orbitals often changes a share by 10 to 60% of itself, and typically moves a centre by 0.1 eV, or by 0.3 for an early metal's d and 0.7 for a metal's p."}, "notes": ["Our DFT code projects the states on free atoms' orbitals, made orthogonal by Löwdin's method, and our own script averages over energy, so counts and shares are approximate.", "A shell's centre is the mean energy of the middle 80% of its filled states, over all its element's atoms, and its marks are the means around their 10% and 90% points. Its count includes its share of the bonds, so a formally empty shell has one too.", "What a shell has below the lowest energy that is counted, as in the 2s bands of N, O and F, is left out, so its count can be short.", "Energies are from the valence-band top, and states are counted down to −12 eV. A shell may have gaps between its marks, so its centre is a mean and needn't be a level. Weight in a distant band can pull a mark far out, and the centre too.", "The shares of the highest filled and the lowest empty state are means over any states that are degenerate with them. Those within 0.3 eV can differ, since a flatter band nearby can outweigh that state.", "The empty d shell of Ca is projected on for the shares, and not for the counts.", "The d shell of Ca is wide enough to take in part of the neighbours' states, so its weight in the filled states can be too high."], "caution": "Some of these results are doubtful; see the notes after them.", "values": {"filled_shells": {"N 2p": {"electrons_per_atom": 4.9, "centre_eV": -1.87, "lower_mark_eV": -2.5, "upper_mark_eV": -1.4}, "S 3p": {"electrons_per_atom": 5.4, "centre_eV": -3.7, "lower_mark_eV": -3.8, "upper_mark_eV": -2.8}}, "shares_within_0.3_eV_of_the_valence_band_top_percent": {"Ca 3d": 30, "N 2p": 17, "S 3p": 2, "the rest": 50}, "shares_within_0.3_eV_of_the_conduction_band_bottom_percent": {"Ca 3d": 58, "N 2p": 5, "S 3p": 1, "the rest": 36}, "shares_of_the_highest_filled_state_percent": {"Ca 3d": 25, "N 2p": 19, "S 3p": 2, "the rest": 53}, "shares_of_the_lowest_empty_state_percent": {"Ca 3d": 51, "N 2p": 7, "the rest": 42}}, "structure": {"cell": {"a": 10.53}, "sites": [["Ca", "16e", 0.1445, 0.1445, 0.1445], ["Ca", "16e", 0.6082, 0.6082, 0.6082], ["N", "16e", 0.376, 0.376, 0.376], ["S", "4a", 0, 0, 0]], "relaxed_in": "r²SCAN", "starting_structure": "a calculated one from the Alexandria database"}, "ground_state": {"method": "r²SCAN", "program": "our DFT code", "energy_above_hull_meV_per_atom": 55, "magnetic_order": "none"}, "notes_on_the_results": {"notes": ["The rest of the states lies in shells that aren't named, such as most elements' outer s, or in no orbital, as between the atoms. At the valence-band top and lowest empty state it is so large that the named shells are a poor description. Most metals' empty p shells aren't projected on, so their neighbours' counts and shares take in part of that weight.", "The remaining notes are on the crystal's structure and ground state.", "At its size, the gap in r²SCAN is typically 20 to 40% too narrow, by our tests, and can be under half the real one."]}, "run_times": {"this_property": ["Our DFT code, r²SCAN single point with density of states, 2 runs (13 atoms, 4×4×4 k-mesh, 9×9×9 k-mesh for the density of states): 10 to 14 s each on 16 vCPUs (AMD EPYC).", "Of these, the runs added for the analysis of the shells (methods run: r²SCAN) used 2.7 vCPU-minutes.", "Of these, the runs added for the analysis of the band edges (methods run: r²SCAN) used 3.7 vCPU-minutes.", "A calculation may also rest on runs that weren't added for it."]}}